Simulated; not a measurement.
{"formula": "Y2RuPt", "space_group": "P4/mmm", "property": "surface energy and work function", "of": {"face": "(1 0 2)", "termination": "Y2RuPt, with Y2RuPt at 2.42 Å beneath it as cut"}, "method": {"name": "r²SCAN on a slab", "program": "dft", "known_error": "In our r²SCAN tests, work functions were 0.2 eV too low on average and up to 0.7 (37 faces of 16 crystals), and five elements' mean surface energies within 21% of measurement; compounds' are untested."}, "notes": ["The surface stress is rough: in our test on one face of a metal, it went from 0.8 to 1.9 N/m with the mesh and the thickness.", "The cut breaks 11.9 Y–Pt (3.00 Å), 11.9 Y–Ru (2.95 Å), 11.9 Y–Y (3.30 to 3.46 Å), 6.0 Ru–Pt (3.38 Å), 3.0 Pt–Pt (3.46 Å) and 3.0 Ru–Ru (3.46 Å) bonds per nm², for the two new faces together.", "The slab is bare and stoichiometric. A learned potential (PET-OMat) chose its cut and starting positions, from which r²SCAN relaxed it. A reconstruction may have been missed, and no other thickness was tried.", "The values leave out spin–orbit coupling."], "caution": "The crystal's structure or ground state is in some doubt; see the notes after the results.", "structure": {"cell": {"a": 3.464, "c": 6.753}, "sites": [["Y", "2g", 0, 0, 0.2443], ["Ru", "1c", 0.5, 0.5, 0], ["Pt", "1d", 0.5, 0.5, 0.5]], "relaxed_in": "r²SCAN", "starting_structure": "a calculated one from the Alexandria database", "slab": {"atoms": 28, "thickness_A": 16.9, "surface_cell": {"a": 3.46, "b": 9.67, "gamma": 90.0}}}, "values": {"surface_energy_J_per_m2": 1.53, "work_function_eV": 3.57, "tensile_surface_stress_averaged_over_directions_N_per_m": 2.2, "outer_atoms_move_out_from_slab_middle_A": {"Y": 0.05, "Pt": -0.16, "Ru": -0.24}}, "ground_state": {"method": "r²SCAN", "program": "dft", "energy_above_hull_meV_per_atom": 0, "magnetic_order": "none"}, "notes_on_the_results": {"notes": ["The remaining notes are on the crystal's structure and ground state.", "Learned potentials relaxed some other structures of this formula and put them higher, and DFT didn't calculate them, so one may still be lower."]}, "run_times": {"this_property": ["The learned potential PET-OMat, first guess at the structure, which DFT may not use (4 atoms): 12 s on 4 vCPUs (AMD EPYC).", "The learned potential PET-OMat, screening and relaxations of candidate slabs, 3 runs (at most 112 atoms): from 14 s (1 face) to 1.8 min (14 faces) on 16 vCPUs, summing to 2.5 min.", "r²SCAN relaxation in a fixed cell, 3 runs (cell with vacuum): from 15 s (16 atoms, 64 k-points, 4 steps) to 75 s (40 atoms, 36 k-points, 5 steps) on 16 vCPUs (Intel Xeon), summing to 2.4 min.", "r²SCAN relaxation in a fixed cell (8 atoms, 121 k-points, cell with vacuum, 4 steps): 25 s on 4 vCPUs (Intel Xeon).", "r²SCAN single point, 4 runs: from 10 s (8 atoms, 1,216 k-points) to 64 s (28 atoms, 96 k-points, cell with vacuum) on 16 vCPUs (Intel Xeon), summing to 2.6 min.", "r²SCAN single point, 4 runs: from 22 s (4 atoms, 2,560 k-points) to 43 s (8 atoms, 256 k-points, cell with vacuum) on 4 vCPUs (Intel Xeon), summing to 2.2 min.", "Together these used 2.2 vCPU-hours.", "These runs were for 4 cuts of its faces together."]}}